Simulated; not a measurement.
{"formula": "AgZn2", "space_group": "C2/m", "property": "plasma frequency and Fermi velocity", "method": {"name": "r²SCAN", "program": "The DFT code and BoltzTraP2 26.3.1", "known_error": "In our tests on 28 metals, its plasma frequencies missed the measured ones by 13% in the median and were mostly too high, most of all in the magnets Fe and FeSn, at 1.7 and 2.6 times the measured."}, "notes": ["BoltzTraP2 interpolated the bands from 14925 irreducible k-points. The sums over the Fermi surface are at 300 K, without spin–orbit coupling. The plasma frequency is Drude's, unscreened. All electrons are taken to have one mean free path λ, which isn't calculated. Correlations that make electrons heavier are left out."], "structure": {"cell": {"a": 10.115, "b": 2.829, "c": 6.537, "beta": 104.28}, "sites": [["Ag", "4i", 0.0287, 0, 0.2974], ["Zn", "4i", 0.3057, 0, 0.3622], ["Zn", "4i", 0.3555, 0, 0.9722]], "relaxed_in": "r²SCAN", "starting_structure": "a calculated one from the Alexandria database"}, "values": {"plasma_frequency_eV": 8.52, "rms_fermi_velocity_1e5_m_per_s": 13.3, "resistivity_times_mean_free_path_1e-16_ohm_m2": 9.35, "lowest_plasma_frequency_eV": 7.96, "highest_plasma_frequency_eV": 8.83, "resistivity_times_mean_free_path_along_best_axis_1e-16_ohm_m2": 8.58, "resistivity_times_mean_free_path_along_worst_axis_1e-16_ohm_m2": 10.8}, "ground_state": {"method": "r²SCAN", "program": "dft", "energy_above_hull_meV_per_atom": 18, "magnetic_order": "none"}, "notes_on_the_results": {"notes": ["The plasma frequency is 8.83 eV at 22° from the normal to the ab plane, 8.73 along b and 7.96 at 6° from [10−1], with a root mean square of 8.52. On their own k-mesh, these sums have 0.24 states per eV and atom at the Fermi level.", "The resistivity times λ is 8.58 × 10⁻¹⁶ Ω m² along b, 8.94 at 23° from the normal to the ab plane and 10.8 at 5° from [10−1], with a harmonic mean of 9.35.", "The remaining notes are on the crystal's structure and ground state.", "The crystal lies 18 meV per atom above another structure of this formula, one built by analogy with a form of AgBe₂, in space group Fd-3m."]}, "run_times": {"this_property": ["r²SCAN single point with band energies (6 atoms, 480 k-points, bands at 257 k-points): 20 s on 4 vCPUs (AMD EPYC).", "r²SCAN single point with band energies, 26 runs (6 atoms, 480 k-points): from 8 s (bands at 320 k-points) to 14 s (bands at 1,066 k-points) on 16 vCPUs (AMD EPYC), summing to 4.7 min.", "BoltzTraP2, band interpolation and Boltzmann transport, 3 runs (6 atoms, 4 bands): from 7 s (257 irreducible k-points) to 18 s (1,828 irreducible k-points) on 4 vCPUs (AMD EPYC), summing to 38 s.", "BoltzTraP2, band interpolation and Boltzmann transport, 2 runs (6 atoms, 4 bands): 5.1 min (5,201 irreducible k-points) and 20 min (14,925 irreducible k-points) on 32 vCPUs (AMD EPYC).", "Together these used 15 vCPU-hours."]}}